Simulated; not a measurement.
{"formula": "Ru2TaSn", "space_group": "I4/mmm", "property": "relaxed structure and formation energy", "method": {"name": "r²SCAN", "program": "dft", "known_error": "On alloys and other crystals with few anions or none in our tests, it missed measured formation enthalpies by 0.05 eV per atom and volumes by 1.5% on average. Its competing phases and elements may have used any of our builds. Put on one zero, their energies agreed within 0.13 meV per atom in nine of ten, but about one magnetic run in fifty ended in another state."}, "notes": ["A learned potential took the relaxation's first steps, and DFT finished it. No distortion of lower symmetry was looked for, except any that an order of spins or orbitals brings, so the crystal may be unstable against one.", "The values with spin–orbit coupling rest on a further run, with no atom moved and the spins started along c. All the others leave it out.", "The hull is built from a list of measured and predicted phases of these elements, in the same method. Most of those were relaxed by a learned potential and then loosely by DFT, which in a few left the potential's cell as it was.", "In our tests the cohesive energies of 22 transition metals missed by 0.4 eV per atom on average, and a compound carries its elements' errors in proportion.", "The states at the Fermi level are averaged over about 0.1 eV.", "The formation energy is relative to hcp Ru, bcc Ta and grey Sn.", "r²SCAN puts grey tin, the reference for Sn, about 0.1 eV per atom too far below white tin, the metal (against the real difference in Mehl et al., arXiv:2010.07168). So a metal's formation energy can be about 0.1 eV too high for each Sn atom, as our fit to measured intermetallics also finds, with a wide scatter. That changes its energy above the hull only where elemental Sn is a competing phase.", "The magnetic orders were compared without spin–orbit coupling, which is strong on Ru, and can change which is lowest.", "r²SCAN can give a metal moments that are too large, or that the real one lacks, and can choose the wrong order."], "caution": "Some of these results are doubtful; see the notes after them.", "values": {"formation_energy_eV_per_atom": -0.322, "energy_above_hull_meV_per_atom": 26, "cohesive_energy_eV_per_atom": 6.27, "band_gap_eV": 0.0, "states_at_fermi_level_per_eV_per_atom": 0.37, "unenhanced_sommerfeld_coefficient_mJ_per_K2_per_mol_of_atoms": 0.87, "density_g_per_cm3": 12.97, "volume_Å3_per_atom": 16.06, "magnetic_order": "antiferromagnetic", "kind_of_order_is_decided_in_this_method": false, "net_moment_μB_per_formula_unit": 0.0, "formation_energy_with_spin_orbit_eV_per_atom": -0.323, "band_gap_with_spin_orbit_eV": 0.0, "states_at_fermi_level_with_spin_orbit_per_eV_per_atom": 0.37, "dimensions_of_bonding": 3, "is_polar": false, "nearest_neighbours_Å": {"Ru–Sn": 2.75, "Ru–Ta": 2.75}, "neighbours": {"Ru": "4 Ta at 2.75 Å, 4 Sn at 2.75 Å and 6 Ru (2 at 3.08 and 4 at 3.23 Å)", "Ta": "8 Ru at 2.75 Å and 6 Sn (2 at 3.08 and 4 at 3.23 Å)", "Sn": "8 Ru at 2.75 Å and 6 Ta (2 at 3.08 and 4 at 3.23 Å)"}, "lowest_mixture_of_other_formulas": [{"formula": "Ta2Ru3Sn2", "space_group": "R3m", "share_of_atoms": 0.875, "formation_energy_eV_per_atom": -0.39, "structure_is_from": "OQMD"}, {"formula": "Ru", "share_of_atoms": 0.125}], "energy_above_that_mixture_meV_per_atom": 19}, "structure": {"cell": {"a": 4.567, "c": 6.159}, "sites": [["Ru", "4d", 0, 0.5, 0.25], ["Ta", "2a", 0, 0, 0], ["Sn", "2b", 0, 0, 0.5]], "relaxed_in": "r²SCAN", "before_relaxation": {"source": "a calculated one from the Open Quantum Materials Database", "space_group": "Fm-3m", "cell": {"a": 6.391}, "sites": [["Ru", "8c", 0.25, 0.25, 0.25], ["Ta", "4a", 0, 0, 0], ["Sn", "4b", 0.5, 0.5, 0.5]]}}, "notes_on_the_results": {"notes": ["The crystal's relaxation began in space group Fm-3m with 4 atoms in the primitive cell, and didn't keep that symmetry.", "The crystal lies 26 meV per atom above another structure of this formula, one from OQMD in space group I4/mmm too, with much the same sites. That structure has a formation energy of −0.348 eV per atom and 16.0 Å³ per atom, and is listed with 4 atoms in its primitive cell. On its own mesh of k-points, that structure's gap is zero in r²SCAN.", "The magnetic order is undecided, since the lowest states are too close to rank with confidence."]}, "run_times": {"relaxation_and_ground_state": ["The learned potential PET-MAD, first guess at the structure, which DFT may not use (4 atoms): 13 s on 4 vCPUs (AMD EPYC).", "r²SCAN single point, 10 runs: from 5 s (4 atoms, 9×9×9 k-mesh, light settings) to 38 s (8 atoms, 720 k-points, spin-polarised) on 4 vCPUs, summing to 3.0 min.", "r²SCAN single point (16 atoms, 216 k-points, spin-polarised, light settings): 10 s on 16 vCPUs (AMD EPYC).", "r²SCAN relaxation (4 atoms, 9×9×9 k-mesh, spin-polarised, 5 steps): 15 s on 4 vCPUs (Intel Xeon).", "r²SCAN relaxation, 3 runs (spin-polarised): from 9 s (4 atoms, 15×15×15 k-mesh, 4 steps) to 12 s (8 atoms, 720 k-points, 4 steps) on 16 vCPUs (AMD EPYC), summing to 32 s.", "r²SCAN single point, 2 runs (spin-polarised, light settings): 22 s (4 atoms, 9×9×9 k-mesh) and 25 s (8 atoms, 432 k-points) on 4 vCPUs.", "r²SCAN single point with band energies (8 atoms, 720 k-points, bands at 165 k-points, spin-polarised): 13 s on 16 vCPUs (AMD EPYC).", "r²SCAN single point with density of states (8 atoms, 245 k-points, 1,960-point k-mesh for the density of states, spin-polarised): 12 s on 16 vCPUs (Intel Xeon).", "r²SCAN+SOC single point with density of states (8 atoms, 245 k-points, 1,960-point k-mesh for the density of states): 33 s on 16 vCPUs (AMD EPYC).", "Together these used 44 vCPU-minutes."]}}